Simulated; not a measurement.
{"formula": "CsVOF4", "space_group": "Pnma", "property": "dielectric response", "method": {"name": "r²SCAN perturbation theory, at 0 K", "program": "dft"}, "notes": ["The indices and the reflectance, at normal incidence, hold well below the gap and above the vibrations, and the polarisability is by Clausius and Mossotti's relation. A single permittivity is a mean over directions, and the single index and the reflectance follow from the mean electronic permittivity. The principal indices are listed lowest first, and the birefringence is their spread.", "Tensors have x along a and y in the plane of a and b, and a Born tensor is that of the atom at its site's listed position, with a row for each direction of the field. An element's sites are numbered in the structure's order.", "The listed frequencies are harmonic, at Γ and transverse, with each degenerate set given once, and a negative one is imaginary. Stability away from Γ wasn't calculated.", "The remaining notes are on the crystal's structure and ground state.", "In a chromate or an alkali metal's vanadate, the gap in r²SCAN can be too wide, as four were by 15 to 23% in our tests."], "caution": "Some of these results are doubtful; see the notes after them.", "values": {"static_permittivity": null, "electronic_permittivity": 2.4, "ionic_permittivity": null, "refractive_index": 1.55, "principal_refractive_indices": [1.54, 1.549, 1.558], "birefringence": 0.018, "reflectance_below_the_gap": 0.046, "electronic_polarisability_Å3_per_formula_unit": 9.23, "static_permittivity_tensor": null, "electronic_permittivity_tensor": [[2.43, 0, 0], [0, 2.4, 0], [0, 0, 2.37]], "born_charges_e": [{"site": "Cs", "mean": 1.41, "tensor": [[1.49, 0, -0.06], [0, 1.37, 0], [-0.06, 0, 1.37]]}, {"site": "V", "mean": 3.85, "tensor": [[3.73, 0, -0.47], [0, 4.03, 0], [-0.12, 0, 3.77]]}, {"site": "O", "mean": -0.99, "tensor": [[-1.43, 0, 0.71], [0, -0.54, 0], [0.69, 0, -1.02]]}, {"site": "F1", "mean": -1.07, "tensor": [[-1.03, 0, -0.73], [0, -0.58, 0], [-0.67, 0, -1.62]]}, {"site": "F2", "mean": -1.06, "tensor": [[-1.34, 0, 0.83], [0, -0.58, 0], [0.73, 0, -1.25]]}, {"site": "F3", "mean": -1.06, "tensor": [[-0.71, -0.24, -0.03], [-0.24, -1.85, 0.26], [0.01, 0.17, -0.63]]}], "infrared_active_frequencies_cm-1": [-24, 48, 50, 62, 71, 79, 83, 91, 105, 120, 149, 179, 186, 259, 263, 265, 271, 319, 327, 348, 349, 350, 508, 511, 623, 625, 631, 645, 657, 1051, 1064], "permittivity_that_each_adds": null, "other_optical_frequencies_cm-1": [-26, -9, -7, 21, 31, 31, 40, 51, 52, 56, 59, 63, 67, 67, 70, 79, 89, 103, 118, 149, 149, 152, 179, 182, 227, 227, 259, 264, 266, 270, 323, 327, 328, 330, 348, 349, 350, 351, 354, 504, 510, 615, 616, 617, 627, 641, 643, 674, 1057, 1058], "highest_polar_longitudinal_frequency_cm-1": 1086}, "measured": ["Measured: highest zone-centre phonon 1031 cm⁻¹ (Raman)."], "structure": {"cell": {"a": 5.556, "b": 6.275, "c": 13.956}, "sites": [["Cs", "4c", 0.0087, 0.25, 0.1288], ["V", "4c", 0.5256, 0.25, 0.8564], ["O", "4c", 0.2597, 0.25, 0.5798], ["F", "4c", 0.1565, 0.25, 0.7646], ["F", "4c", 0.2934, 0.25, 0.9455], ["F", "8d", 0.0219, 0.0318, 0.3372]], "relaxed_in": "r²SCAN", "starting_structure": "a measured one from the Crystallography Open Database"}, "ground_state": {"method": "r²SCAN", "program": "dft", "energy_above_hull_meV_per_atom": 0, "magnetic_order": "none"}, "notes_on_the_results": {"notes": ["The static permittivity is too unsure to count as a result. A polar vibration, at 24i cm⁻¹, is too near zero to tell whether the crystal would distort, since for such a vibration a real frequency under 29 cm⁻¹ can't be told from an imaginary one. From the electrons and the real vibrations alone, the static permittivity would be 5.88 along a, 9.58 along b and 5.73 along c, with a mean of 7.06.", "The lowest optical vibration's kinetic energy is 95% F, and the highest one's 74% O and 26% V.", "By site, the lowest vibration's kinetic energy is 56% F3 and 31% F1.", "The structure's symmetry forbids piezoelectricity.", "The remaining notes are on the crystal's structure and ground state.", "The crystal's relaxation moved far from the starting structure."], "on_the_method": {"known_error": "In our tests against measurements, in r²SCAN, electronic permittivities under 5, in transition metals' compounds, were typically 10% off (4 crystals)."}}, "run_times": {"this_property": ["r²SCAN DFPT Γ-point phonons, permittivity and Born charges with their ground state (28 atoms, 24 k-points, further k-points of its own for the field's response): 93 s on 16 vCPUs (Intel Xeon)."]}}